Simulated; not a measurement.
{"formula": "CsSm2CuS4", "space_group": "Cmcm", "property": "relaxed structure and formation energy", "method": {"name": "r²SCAN+rVV10", "program": "our DFT code"}, "notes": ["A learned potential took the relaxation's first steps, and DFT finished it. No distortion of lower symmetry was looked for, except any that an order of spins or orbitals brings, so the crystal may be unstable against one.", "The hull is built from a list of measured and predicted phases of these elements, in the same method. Most of those were relaxed by a learned potential and then loosely by DFT, which in a few left the potential's cell as it was.", "A label such as S1 counts that element's sites, in the structure's order.", "The formation energy is relative to bcc Cs, rhombohedral Sm, fcc Cu and orthorhombic S₈.", "Our list of phases has no other structure of this formula, so none was compared.", "Sm is calculated as trivalent, with its 4f electrons held in the core, so their moment and levels are left out. Its PAW file is pslibrary's, regenerated with an added f projector that was set by agreement with VASP.", "Holding 4f in the core leaves false steps in formation energy from one lanthanide to the next. The energy above the hull mostly cancels these steps. A frozen 4f shell overstates the lanthanides' contraction. In our r²SCAN tests against measured cells, insulators' volumes were typically 2% too large with Pr or Nd and 1 to 2% too small with Dy to Tm, against 0.5% too large with Y, La or Lu. Sm's empty 4f level may really lie below the conduction band, and narrow the gap.", "r²SCAN+rVV10 puts Cu's and Ag's filled d levels too high, so such a compound's gap is typically 0.6 to 1.1 eV too narrow, and can close."], "structure": {"cell": {"a": 4.043, "b": 14.181, "c": 13.928}, "sites": [["Cs", "4c", 0, 0.104, 0.25], ["Sm", "8f", 0, 0.3656, 0.0603], ["Cu", "4c", 0, 0.8316, 0.25], ["S", "4a", 0, 0, 0], ["S", "4c", 0, 0.417, 0.25], ["S", "8f", 0, 0.2577, 0.6093]], "relaxed_in": "r²SCAN+rVV10", "before_relaxation": {"source": "a calculated one from the Alexandria database", "space_group": "Cmcm", "cell": {"a": 4.081, "b": 14.327, "c": 14.051}, "sites": [["Cs", "4c", 0, 0.1049, 0.25], ["Sm", "8f", 0, 0.3658, 0.0607], ["Cu", "4c", 0, 0.8329, 0.25], ["S", "4a", 0, 0, 0], ["S", "4c", 0, 0.4174, 0.25], ["S", "8f", 0, 0.2561, 0.6083]]}}, "values": {"formation_energy_eV_per_atom": -1.918, "energy_above_hull_meV_per_atom": 0, "band_gap_eV": 1.09, "gap_is_direct": false, "least_direct_gap_eV": 1.11, "density_g_per_cm3": 5.2, "volume_Å3_per_atom": 24.95, "magnetic_order_without_4f_moments": "none", "dimensions_of_bonding": 3, "is_polar": false, "nearest_neighbours_Å": {"Cu–S": 2.33, "Sm–S": 2.74, "Cs–S": 3.33}, "neighbours": {"Cs": "8 S (2 at 3.33, 4 at 3.43 and 2 at 3.78 Å) [1 more S at 4.44 Å]", "Sm": "6 S at 2.74 to 2.90 Å and 2 Cu at 3.36 Å [SmS₆ octahedron, angles 82 to 97°]", "Cu": "4 S (2 at 2.33 and 2 at 2.36 Å) and 4 Sm at 3.36 Å [CuS₄ tetrahedron, angles 106 to 118°]", "S1": "4 Sm at 2.90 Å and 2 Cs at 3.78 Å", "S2": "2 Cu at 2.36 Å (118° apart), 2 Sm at 2.74 Å and 2 Cs at 3.33 Å", "S3": "1 Cu at 2.33 Å, 3 Sm (2 at 2.76 and 1 at 2.81 Å) and 2 Cs at 3.43 Å"}, "shortest_distances_of_other_pairs_Å": {"Cs–Cu": 3.81}, "lowest_mixture_of_other_formulas": [{"formula": "SmCuS2", "space_group": "P2_1/c", "share_of_atoms": 0.5, "formation_energy_eV_per_atom": -1.643, "structure_is_from": "the Materials Project"}, {"formula": "CsSmS2", "space_group": "P6_3/mmc", "share_of_atoms": 0.5, "formation_energy_eV_per_atom": -2.157, "structure_is_by_analogy": true}], "energy_above_that_mixture_meV_per_atom": -18}, "notes_on_the_results": {"notes": ["Through its 6 S, Sm shares edges with 5 Sm and 2 Cu, and corners with 3 Sm (Sm–S–Sm 149 to 180°) and 1 Cu. Through its 4 S, Cu shares edges with 4 Sm, and corners with 2 Sm and 2 Cu (Cu–S–Cu 118°). That count leaves out Cs.", "The relaxed crystal is itself among the listed phases, one from Alexandria.", "No moments survive from a start with parallel spins.", "The band gap is indirect, from the zone-boundary point k = (0, 1, 0.5) to the zone-boundary point k = (0, 1, 0). At their nearest, the two edges' k-points lie 0.23 Å⁻¹ apart. The least direct gap lies at the zone-boundary point k = (0, 1, 0). Here k is in the reciprocal axes of the conventional cell."], "on_the_method": {"known_error": "On compounds with a large volume per atom in our tests, it missed measured formation enthalpies by 0.06 eV per atom and volumes by 1.7% on average. Its competing phases and elements may have used any of our builds. Put on one zero, their energies agreed within 0.13 meV per atom in nine of ten, but about one magnetic run in fifty ended in another state."}}, "run_times": {"relaxation_and_ground_state": ["The learned potential PET-OMat, first guess at the structure, which DFT may not use (16 atoms): 7 s on 4 vCPUs (Intel Xeon).", "Our DFT code, r²SCAN+rVV10 single point, 2 runs (16 atoms): 32 s (24 k-points, spin-polarised) and 50 s (96 k-points) on 4 vCPUs (Intel Xeon).", "Our DFT code, r²SCAN+rVV10 relaxation (16 atoms, 24 k-points, 5 steps): 12 s on 16 vCPUs (Intel Xeon).", "Our DFT code, r²SCAN+rVV10 single point with band energies, 2 runs (16 atoms, 24 k-points): 4 s (bands at 24 k-points) and 15 s (bands at 60 k-points) on 16 vCPUs.", "Together these used 14 vCPU-minutes."]}}